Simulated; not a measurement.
{"formula": "Mn", "space_group": "Im-3m", "property": "magnetic ground state among collinear orders", "method": {"name": "r²SCAN", "program": "dft", "known_error": "On metals of V to Ni other than oxides and halides in our tests, it told rightly whether a magnet has a net moment or is an antiferromagnet in 82 of 96, made strong magnets' net moments 14% too large on average, and gave moments to 13 of 22 that have no magnetic order. Its competing phases and elements may have used any of our builds. Put on one zero, their energies agreed within 0.13 meV per atom in nine of ten, but about one magnetic run in fifty ended in another state."}, "notes": ["The moments are spins alone, and a site's is that within a sphere whose radius is about 0.4 of its atom's shortest bond.", "Plain r²SCAN's moments in the antiferromagnetic metals that we tested were about right where the measured ones are large, but 1 to 2 μB too high where those are about 2 μB or less. Plain r²SCAN also gives moments, small or large, to many metals that have no magnetic order.", "r²SCAN's large moments on Mn made several metals' volumes over 5% too large in our tests."], "caution": "Some of these results are doubtful; see the notes after them.", "structure": {"cell": {"a": 3.103}, "sites": [["Mn", "2a", 0, 0, 0]], "relaxed_in": "r²SCAN", "starting_structure": "a calculated one from the Alexandria database"}, "values": {"magnetic_order": "antiferromagnetic", "kind_of_order_is_decided_in_this_method": true, "net_moment_μB_per_formula_unit": 0.0, "site_moments_μB": {"Mn": [3.84, -3.84]}, "list_of_orders": [{"order": "the ground state's order (spins opposed in all of the Mn–Mn pairs at 2.69 Å and none at 4.39 Å)", "energy_meV_per_magnetic_atom": -271}, {"order": "spins opposed in 3/4 of the Mn–Mn pairs at 2.69 Å and half at 4.39 Å", "energy_meV_per_magnetic_atom": -151}, {"order": "spins opposed in half of the Mn–Mn pairs at 2.69 Å and 2/3 at 4.39 Å", "energy_meV_per_magnetic_atom": -129}, {"order": "spins opposed in 1/4 of the Mn–Mn pairs at 2.69 Å and half at 4.39 Å", "energy_meV_per_magnetic_atom": -125}, {"order": "parallel spins", "energy_meV_per_magnetic_atom": 0}]}, "ground_state": {"method": "r²SCAN", "program": "dft", "energy_above_hull_meV_per_atom": 0}, "notes_on_the_results": {"notes": ["By their coarse meshes of k-points, the list's energies can be several meV off.", "The crystal's relaxation began in space group P6_3/mmc with 6 atoms in the primitive cell, and didn't keep that symmetry, though it ended within 0.03 Å of some that it had lacked.", "Spins are opposed in all of the Mn–Mn pairs at 2.69 Å and in none at 3.10 Å. The spins form alternating (010) layers, 1.6 Å apart. In the usual hexagonal axes of the undistorted crystal, they are (106) layers.", "This is the lowest state found from 21 collinear starts. The list's distances and energies, per Mn, are from rougher runs with fewer k-points, on one structure close to the final one. With the two compared states relaxed and with the full k-points, this state lies 38 meV per Mn below the state that parallel spins led to. Some spins of a parallel start turned over by themselves, so there is no relaxed parallel state to compare with. In the list, the lowest state with parallel spins has a net 3.8 μB per formula unit, and the compared run has 0.9. The list leaves out further states, from −124 up.", "The state that parallel spins led to gains 134 meV per Mn by a distortion that changes the crystal's symmetry, to which an opposed order led, and the comparison allows for that."]}}